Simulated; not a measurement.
{"formula": "MnTiO3", "space_group": "R-3", "property": "lattice thermal conductivity", "of": {"temperature_K": 300}, "method": {"name": "the phonons' Boltzmann equation with three-phonon, four-phonon and isotope scattering but none by spins, and wave-like tunnelling between branches, on forces from r²SCAN+U", "program": "The DFT code, phono3py 4.13 and FourPhonon 1.3, with our own scripts for the force constants", "known_error": "In our test of r²SCAN near 300 K on 44 crystals that are bonded in three dimensions, it lay typically 13% above single crystals' measured values and 50% above polycrystals', and one in ten was off by a factor of 2. None of those was a metal or a magnet, or held hydrogen."}, "notes": ["The conductivity is a mean over directions, for the perfect lattice as it is at 0 K, whether or not that survives to this temperature.", "The force constants were fitted to the forces in 142 randomly displaced supercells, with Born charges found by perturbation theory with PBEsol+U, on the crystal as relaxed in that, with a U of 3.9 eV on Mn.", "The forces are those of the antiferromagnetic state that was calculated, at 0 K. Heat that the spins carry is left out, and so is their scattering of phonons. That scattering would lower the lattice's part, above all where the spins are disordered. In our test at 300 K, MnF₂, MnO and MnTe, and NiO and Fe₂O₃ with a U, came out at 0.7 to 1.4 times their measured conductivities, but Cr₂O₃ at 3.4 times.", "The strongest bonds set the cubic forces' share, which says little of a loosely held atom.", "The carriers' medians are weighted by the heat that each mode carries, and that of the free path needn't be the product of the other two. These medians follow whichever modes still carry the heat, so more scattering can raise them.", "Branches are counted from the lowest at each wavevector.", "The phonons' mesh has 1,089 wavevectors, and a listed mode's share of the heat is that of all its equivalent wavevectors together. The modes nearest Γ also stand for the longer waves that the mesh misses, so their shares, and those of the lowest frequencies, depend on the mesh.", "Tunnelling between branches is in the conductivity, and is left out of the shares of the heat and of the medians.", "The grains' walls are taken to scatter every phonon. The values by axis within one grain have the bulk crystal's tunnelling.", "The heat capacity and the diffusivity too are the vibrations' alone.", "Wavevectors q are in the reciprocal axes of the conventional cell.", "The remaining notes are on the crystal's structure and ground state.", "In our tests on oxides of divalent Mn or Ni, the gap in r²SCAN with a U was mostly too narrow, by up to 1.8 eV.", "r²SCAN+U can choose the wrong magnetic order, or give one to a crystal that really has none."], "values": {"conductivity_W_per_m_K": 8.3, "conductivity_by_axis_W_per_m_K": {"a": 8.8, "b": 8.8, "c": 7.5}, "isotopically_pure_conductivity_W_per_m_K": 8.4, "conductivity_in_100_nm_grains_W_per_m_K": 5.3, "conductivity_by_axis_within_one_100_nm_grain_W_per_m_K": {"a": 5.6, "b": 5.6, "c": 4.6}, "frequency_below_which_heat_is_carried_in_100_nm_grains_cm-1": {"50%": 101, "90%": 267}, "percent_of_heat_by_the_lowest_three_branches_in_100_nm_grains": 71, "lattice_thermal_diffusivity_mm2_per_s": 2.9, "isochoric_heat_capacity_MJ_per_m3_K": 2.92, "heat_carriers": {"median_free_path_nm": 48, "median_speed_km_per_s": 3.9, "median_lifetime_ps": 9.7, "percent_of_heat_capacity_that_carries_half_the_heat": 0.55}, "frequency_below_which_heat_is_carried_cm-1": {"50%": 76, "90%": 209}, "percent_of_heat_by_frequency_cm-1": {"0 to 50": 18, "50 to 100": 47, "100 to 150": 18, "150 to 200": 6, "200 to 250": 4, "250 to 300": 2, "over 300": 5}, "percent_of_heat_by_branch": {"1": 21, "2": 31, "3": 30, "4": 2, "5": 2, "6": 2, "7 to 30": 12}, "modes_that_carry_the_most_heat": [{"branch": 3, "at": "q = (1/11, 0, 0)", "equivalent_wavevectors": 6, "frequency_cm-1": 56, "speed_km_per_s": 8.2, "lifetime_ps": 39, "percent_of_heat": 11.2}, {"branch": 3, "at": "q = (0, 0, 1/3)", "equivalent_wavevectors": 2, "frequency_cm-1": 56, "speed_km_per_s": 7.1, "lifetime_ps": 45, "percent_of_heat": 4.4}, {"branch": 2, "at": "q = (1/11, 0, 1/3)", "equivalent_wavevectors": 6, "frequency_cm-1": 44, "speed_km_per_s": 4.2, "lifetime_ps": 54, "percent_of_heat": 4.1}, {"branch": 1, "at": "q = (0, 1/11, 1/3)", "equivalent_wavevectors": 6, "frequency_cm-1": 41, "speed_km_per_s": 4.3, "lifetime_ps": 47, "percent_of_heat": 3.8}, {"branch": 2, "at": "q = (1/11, 0, 0)", "equivalent_wavevectors": 6, "frequency_cm-1": 29, "speed_km_per_s": 4.3, "lifetime_ps": 45, "percent_of_heat": 3.6}, {"branch": 3, "at": "q = (1/11, 0, 1/3)", "equivalent_wavevectors": 6, "frequency_cm-1": 76, "speed_km_per_s": 7.3, "lifetime_ps": 10, "percent_of_heat": 2.3}, {"branch": 2, "at": "q = (0, 1/11, 1/3)", "equivalent_wavevectors": 6, "frequency_cm-1": 44, "speed_km_per_s": 4.1, "lifetime_ps": 31, "percent_of_heat": 2.3}, {"branch": 2, "at": "q = (1/11, 1/11, 0)", "equivalent_wavevectors": 6, "frequency_cm-1": 50, "speed_km_per_s": 4.1, "lifetime_ps": 33, "percent_of_heat": 2.0}], "heat_capacity_weighted_anharmonic_linewidth_percent_of_frequency": 2.5, "cubic_forces_at_classical_thermal_displacements_percent_of_harmonic": 15, "four_phonon_percent_of_heat_carrying_phonons_scattering": 6, "tunnelling_percent_of_conductivity": 6}, "structure": {"cell": {"a": 5.143, "c": 14.29}, "sites": [["Mn", "6c", 0, 0, 0.1408], ["Ti", "6c", 0, 0, 0.3525], ["O", "18f", 0.015, 0.3775, 0.9227]], "relaxed_in": "r²SCAN+U (U = 1.7 eV on Mn and 1.4 eV on Ti)", "starting_structure": "a measured one from the Crystallography Open Database"}, "ground_state": {"method": "r²SCAN+U", "program": "dft", "energy_above_hull_meV_per_atom": 0, "magnetic_order": "antiferromagnetic"}, "notes_on_the_results": {"notes": ["The conductivity would be 6% higher without four-phonon scattering, and unchanged in the relaxation-time approximation.", "Our own correction for the longest sound waves, which phono3py's mesh samples poorly, gives 14% of the conductivity.", "Tunnelling isn't calculated again for the mean values without four-phonon scattering, with one isotope of each element and in grains, but is held at 0.50 W/(m K).", "By the fitted force constants, the lowest optical mode at Γ is 163 cm⁻¹, moving the atoms mostly along c, with 88% of its kinetic energy on Mn and 11% on Ti; and the lowest mode of the waves that double the cell, at q = (0, 0, 3/2), is 105 cm⁻¹, moving the atoms mostly perpendicular to c, with 49% of its kinetic energy on Ti, 34% on O and 17% on Mn.", "A separate calculation of its harmonic spectrum, by frozen waves, found no imaginary mode at its own wavevectors."]}, "run_times": {"this_property": ["Drawing of randomly displaced supercells: 3 s on 4 vCPUs (Intel Xeon).", "r²SCAN+U single point, 110 runs (spin-polarised): from 8 s (40 atoms, 9 k-points) to 34 s (40 atoms, 12 k-points) on 16 vCPUs, summing to 26 min.", "r²SCAN+U single point, 36 runs (30 atoms, spin-polarised): from 20 s (9 k-points) to 31 s (12 k-points) on 4 vCPUs (AMD EPYC), summing to 15 min.", "PBEsol+U single point, 2 runs (10 atoms, spin-polarised): 8 s (98 k-points) and 23 s (432 k-points) on 4 vCPUs (AMD EPYC).", "PBEsol+U relaxation (10 atoms, 98 k-points, spin-polarised, 6 steps): 17 s on 4 vCPUs (AMD EPYC).", "PBEsol+U single point with band energies (10 atoms, 432 k-points, bands at 92 k-points, spin-polarised): 12 s on 16 vCPUs (AMD EPYC).", "PBEsol+U single point with band energies, 2 runs (10 atoms, 432 k-points, spin-polarised): 24 s (bands at 37 k-points) and 28 s (bands at 52 k-points) on 4 vCPUs (AMD EPYC).", "PBEsol+U DFPT permittivity and Born charges with their ground state (10 atoms, 162 k-points, spin-polarised): 86 s on 16 vCPUs (AMD EPYC).", "phono3py and FourPhonon, phonon Boltzmann transport with three-phonon scattering and randomly sampled four-phonon processes, after a fit of force constants to given forces (10 atoms, 1,089 three-phonon q-points): 4.3 min on 16 vCPUs (AMD EPYC).", "Together these used 9.7 vCPU-hours."]}}